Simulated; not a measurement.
{"formula": "Rh2CoGa", "space_group": "P4/mmm", "property": "orbital make-up of the electronic states", "method": {"name": "r²SCAN, with Löwdin's projections of the states", "program": "our DFT code", "known_error": "In our tests on 61 crystals, our DFT code and VASP agreed within 0.05 eV on a centre and 1 point on a share nine times in ten, but another choice of orbitals often changes a share by 10 to 60% of itself, and typically moves a centre by 0.1 eV, or by 0.3 for an early metal's d and 0.7 for a metal's p."}, "notes": ["Our DFT code projects the states on free atoms' orbitals, made orthogonal by Löwdin's method, and our own script averages over energy, so counts and shares are approximate.", "A shell's centre is the mean energy of the middle 80% of its filled states, over all its element's atoms, and its marks are the means around their 10% and 90% points. Its count includes its share of the bonds, so a formally empty shell has one too.", "Energies are from the Fermi level, and states are counted down to −12 eV, or −17 for Ga 4s and Ga 4p. A shell may have gaps between its marks, so its centre is a mean and needn't be a level. Weight in a distant band can pull a mark far out, and the centre too.", "Densities of states are of both spins, and are converged to about 5%, except beside narrow peaks and in dips. Those at the Fermi level are averaged over about 0.1 eV, so beside a steep edge they take in its tail.", "The rest of the states lies in shells that aren't named, such as most elements' outer s, or in no orbital, as between the atoms. Most metals' empty p shells aren't projected on, so their neighbours' counts and shares take in part of that weight.", "The remaining notes are on the crystal's structure and ground state.", "r²SCAN puts the magnetic metals Cr, Fe and Co too low in energy beside many of their compounds, so one that has been made can seem unstable, most of all where that element is among its competing phases.", "r²SCAN can give a metal moments that are too large, or that the real one lacks, and can choose the wrong order."], "values": {"filled_shells": {"Rh 4d": {"electrons_per_atom": 8.4, "centre_eV": -2.97, "lower_mark_eV": -5.3, "upper_mark_eV": -1.0}, "Co 3d": {"electrons_per_atom": 7.5, "centre_eV": -3.42, "lower_mark_eV": -5.3, "upper_mark_eV": -1.0}, "Ga 4s": {"electrons_per_atom": 1.1, "centre_eV": -7.83, "lower_mark_eV": -9.6, "upper_mark_eV": -3.5}, "Ga 4p": {"electrons_per_atom": 2.2, "centre_eV": -4.39, "lower_mark_eV": -7.2, "upper_mark_eV": -1.8}}, "states_at_the_fermi_level_per_eV_per_atom": 0.53, "mean_states_per_eV_per_atom_in_ranges_from_the_fermi_level": {"−1.5 to 0 eV": 0.74, "−0.3 to 0 eV": 0.47, "0 to 0.3 eV": 0.72, "0 to 1.5 eV": 0.77}, "shares_at_the_fermi_level_percent": {"Rh 4d": 57, "Co 3d": 34, "Ga 4p": 4, "Ga 4s": 1, "the rest": 4}, "states_at_the_fermi_level_per_eV_per_atom_of_its_element": {"Rh 4d": 0.6, "Co 3d": 0.73, "Ga 4s": 0.024, "Ga 4p": 0.086}}, "structure": {"cell": {"a": 4.214, "c": 2.992}, "sites": [["Rh", "2e", 0, 0.5, 0.5], ["Co", "1a", 0, 0, 0], ["Ga", "1c", 0.5, 0.5, 0]], "relaxed_in": "r²SCAN", "starting_structure": "a calculated one from the Alexandria database"}, "ground_state": {"method": "r²SCAN", "program": "our DFT code", "energy_above_hull_meV_per_atom": 5, "magnetic_order": "ferromagnetic"}, "notes_on_the_results": {"notes": ["Within 1.5 eV of the Fermi level the density of states, per eV and atom and averaged over about 0.1 eV, is highest (1.27) at +1.00 eV. It stays above half of that from +0.63 to +1.33 eV. Within 1.5 eV of the Fermi level it is lowest (0.44) at −0.25 eV."]}, "run_times": {"this_property": ["Our DFT code, r²SCAN single point with density of states (4 atoms, 972 k-points, 5,632-point k-mesh for the density of states, spin-polarised): 58 s on 4 vCPUs (AMD EPYC)."]}}